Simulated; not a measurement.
{"formula": "InP", "crystal": "InP", "space_group": "F-43m", "property": "how much a point defect lowers the lattice thermal conductivity", "of": {"defect": "Au between the atoms", "charge": 1, "unpaired_electrons": 0, "masses_amu": {"Au": 197.0}, "1e20_per_cm3_as_percent_of_the_atoms": 0.26}, "series": ["Defects between the atoms in InP, at a charge of +1, as scatterers of heat", "Au between the atoms in InP, at each charge, as a scatterer of heat", "Au between the atoms in different crystals, at a charge of +1, as a scatterer of heat"], "method": {"programs": "VASP 6.6.1 for the forces, phono3py 4.13 for three-phonon scattering and the Boltzmann equation, FourPhonon 1.3 for four-phonon scattering, and our own scripts for the sum over the three lowest branches, isotope scattering (by Tamura's formula), relaxations, force constants and T-matrix", "steps": ["The defect's spin and starting structure were taken from a separate search of ours in VASP, among several structures. By that search's energies in r²SCAN+rVV10, set against HSE06's band edges, this is its stable charge for Fermi levels from 0 to 1.41 eV above the valence-band top, in a gap of 1.42 eV.", "It was relaxed in r²SCAN in supercells of 64 and 216 sites, and from r²SCAN's structure in HSE06 and in PBEsol in 64, each at that method's own lattice constants, in a uniform background charge. Since one k-point can distort a defect in the small supercell, r²SCAN relaxed it there with 4 symmetric ones, and the force that one alone then leaves was taken out of the other two methods' relaxations. Its distances and stretching constants are given for the large supercell in r²SCAN, and for the small one in the other two.", "In each of those, force constants were calculated for the guest and its first neighbours, and for any far-moved or spin-bearing atoms and their neighbours, by moves of ±0.02 Å, with symmetry used for equivalent atoms. In r²SCAN's small supercell that was done for the nearest 15 atoms, out to about the second neighbours, and every method takes the outer ones' part from there. HSE06 and PBEsol take the change from the small supercell to the large one from r²SCAN. Further out, to about 12 Å, the change in the force constants comes from the defect's strain and the pure crystal's third-order constants.", "Each phonon's rate of scattering is the T-matrix's, which holds to all orders for one defect in an endless crystal (after Mingo and others, 2010). It's averaged over the defect's orientations, multiplied by the concentration, and added to the phonon's other rates. A rate that is given for a frequency is a weighted mean over the phonons within about 12% of it, each scaled to it as the fourth power (or within about 20% and as the square, for the pure crystal's). So near a sharp resonance it can be far from the rate at that very frequency. Mass and bonds interfere, so their separate parts don't add up to the whole. A resonance here is a frequency at which one scattering channel's phase shift rises through an odd multiple of π/2, where that channel scatters as strongly as it can. It may be sharp or very broad, and is counted only if the shift goes on by at least 0.1π before it falls back. The shifts are found with the crystal's spectrum smoothed over about 0.2% of its highest frequency, so a resonance that needs a sharper feature of that spectrum, such as a flat band's edge, isn't counted. In 200 tests on coarser grids of frequencies and wavevectors, 96% gave the same result within 3%. In the others the lowest resonance moved by up to 60%, or was found on only one grid.", "The pure crystal was relaxed in each method, at 0 K and with no thermal expansion. HSE06's was relaxed in r²SCAN with the hybrid's change in the forces and stress added, as found in a supercell of 64 atoms.", "Its harmonic force constants come from moving each atom by ±0.02 Å, in r²SCAN in a supercell of 216 atoms. HSE06's and PBEsol's are those, plus the method's own difference from r²SCAN in 64 atoms. Each supercell has one k-point, away from Γ, and a cutoff of 420 eV. The host's In has its d shell in the PAW core. The dipoles' long-range part has VASP's Born charges in PBEsol, and the electronic permittivity in r²SCAN from our DFT code. It's multiplied by 1.01 in HSE06 and 0.87 in PBEsol, as fitted to their distant force constants.", "Its third- and fourth-order constants were fitted to the forces in small, randomly shaken supercells, in r²SCAN and in PBEsol. HSE06 has no fit of its own. It takes r²SCAN's, with the third order multiplied by 1.04, the ratio of the two methods' cubic forces in one shaken supercell.", "The conductivity is the lattice's alone, with three-phonon, four-phonon and natural isotope scattering, and is a mean over directions unless one is named. Relaxation times were summed over a mesh of 29,791 wavevectors, except in the three lowest branches, which our own script summed over 6,000 distinct ones that crowd towards Γ. There the three- and four-phonon rates are interpolated, with the three-phonon ones near Γ calculated on meshes two and four times as fine. For longer waves than were calculated, both are taken to fall as the square of the frequency. What the full solution of the Boltzmann equation adds to the relaxation times' result was taken from a mesh of 9,261 wavevectors, and the tunnelling between branches was added."], "known_error": "This method missed our pass mark against measurements at 300 K. For 11 impurities that give few free carriers, r²SCAN's added thermal resistivity is typically off by a factor of 1.6, either way, where the mark was 1.5. The worst three are off by 2.5 to 3, and the conductivity itself typically by 22%. Of 21 pairs of their samples that differ clearly, 15 are in the right order. A twelfth impurity gave no result. No interstitial is in that check. It's much worse for dopants that give free carriers. For five in Si, 3C-SiC and GaN, the measured added resistivity is typically four times r²SCAN's, and can be far more, probably because the carriers' own scattering is left out. So these values aren't those of a crystal with that many free carriers. The change in the force constants is cut off beyond the nearest atoms, in every method alike. Against r²SCAN's own forces for a frozen sound wave, on ten dopants, that put the bonds' part of the scattering off by about 10% in the middle of the acoustic band, and by a typical factor of 1.5 (2.7 at worst) at the lowest frequencies tested, either way. Against published calculations of 12 defects, r²SCAN's added resistivity is within 40% for nine. For three shallow dopants it's about two to four times smaller than theirs, which we haven't explained."}, "results": {"r²SCAN": {"mean_conductivity_at_300_K_without_free_carriers_W_per_m_K": {"pure": 63.4, "1e17 per cm³": 62.6, "1e18 per cm³": 56.7, "1e19 per cm³": 37.1, "1e20 per cm³": 15.7, "1e21 per cm³": 5.53}, "defects_per_cm3_that_lower_it_by": {"a tenth": 9.3e+17, "half": 1.7e+19}, "with_1e20_defects_per_cm3": {"fall_at_300_K_percent": 75, "added_thermal_resistivity_at_300_K_m_K_per_kW": 48, "conductivity_at_300_K_with_part_of_the_scattering_W_per_m_K": {"the change of the bonds alone, as if the guest had no mass": 20.8}, "other_conductivities_W_per_m_K": {"at 200 K": {"pure": 114, "with_defects": 20.7}, "at 400 K": {"pure": 41.8, "with_defects": 12.9}, "at 600 K": {"pure": 23.1, "with_defects": 9.63}, "with boundaries that limit free paths to 20 nm, at 300 K": {"pure": 5.05, "with_defects": 3.16}, "with boundaries that limit free paths to 100 nm, at 300 K": {"pure": 14.2, "with_defects": 5.75}, "with boundaries that limit free paths to 1000 nm, at 300 K": {"pure": 36.9, "with_defects": 9.06}}, "below_which_half_of_the_heat_is_carried_by_relaxation_times_at_300_K": {"frequency_THz": {"pure": 1.5}, "free_path_nm": {"pure": 620}}, "mean_scattering_rates_of_phonons_at_300_K_per_ns": {"0.5 THz": {"by_the_defects": 0.35, "by_their_bonds_alone": 0.06, "in_the_pure_crystal": 1.2}, "1 THz": {"by_the_defects": 190, "by_their_bonds_alone": 2.6, "in_the_pure_crystal": 5.0}, "1.5 THz": {"by_the_defects": 74, "by_their_bonds_alone": 75, "in_the_pure_crystal": 5.9}, "2 THz": {"by_the_defects": 76, "by_their_bonds_alone": 68, "in_the_pure_crystal": 20}}}, "lowest_resonance": {"frequency_THz": 1.0}, "the_guest's_neighbours": [{"to": "3 P", "distance_Å": 2.51, "stretching_constant_eV_per_Å2": 3.1}, {"to": "3 In", "distance_Å": 2.76, "stretching_constant_eV_per_Å2": 3.7}], "principal_stiffnesses_against_moving_that_atom_alone_eV_per_Å2": {"Au": [1.7, 5.6, 5.6]}}, "HSE06": {"mean_conductivity_at_300_K_without_free_carriers_W_per_m_K": {"pure": 70.2, "1e17 per cm³": 68.9, "1e18 per cm³": 61.1, "1e19 per cm³": 38.8, "1e20 per cm³": 16.2, "1e21 per cm³": 5.68}, "defects_per_cm3_that_lower_it_by": {"a tenth": 7.2e+17, "half": 1.4e+19}, "with_1e20_defects_per_cm3": {"fall_at_300_K_percent": 77, "added_thermal_resistivity_at_300_K_m_K_per_kW": 47, "conductivity_at_300_K_with_part_of_the_scattering_W_per_m_K": {"the change of the bonds alone, as if the guest had no mass": 22.2}, "other_conductivities_W_per_m_K": {"at 200 K": {"pure": 124, "with_defects": 21.3}, "at 400 K": {"pure": 46.4, "with_defects": 13.4}, "at 600 K": {"pure": 26.5, "with_defects": 10.0}, "with boundaries that limit free paths to 20 nm, at 300 K": {"pure": 5.17, "with_defects": 3.2}, "with boundaries that limit free paths to 100 nm, at 300 K": {"pure": 14.8, "with_defects": 5.85}, "with boundaries that limit free paths to 1000 nm, at 300 K": {"pure": 39.8, "with_defects": 9.17}}, "below_which_half_of_the_heat_is_carried_by_relaxation_times_at_300_K": {"frequency_THz": {"pure": 1.6}, "free_path_nm": {"pure": 690}}, "mean_scattering_rates_of_phonons_at_300_K_per_ns": {"0.5 THz": {"by_the_defects": 0.31, "by_their_bonds_alone": 0.053, "in_the_pure_crystal": 1.1}, "1 THz": {"by_the_defects": 57, "by_their_bonds_alone": 2.0, "in_the_pure_crystal": 4.9}, "1.5 THz": {"by_the_defects": 87, "by_their_bonds_alone": 69, "in_the_pure_crystal": 4.6}, "2 THz": {"by_the_defects": 77, "by_their_bonds_alone": 74, "in_the_pure_crystal": 17}}}, "lowest_resonance": {"frequency_THz": 0.88}, "the_guest's_neighbours": [{"to": "3 P", "distance_Å": 2.5, "stretching_constant_eV_per_Å2": 3.4}, {"to": "3 In", "distance_Å": 2.76, "stretching_constant_eV_per_Å2": 3.8}], "principal_stiffnesses_against_moving_that_atom_alone_eV_per_Å2": {"Au": [1.5, 6.0, 6.0]}}, "PBEsol": {"mean_conductivity_at_300_K_without_free_carriers_W_per_m_K": {"pure": 52.4, "1e17 per cm³": 51.7, "1e18 per cm³": 46.5, "1e19 per cm³": 30.1, "1e20 per cm³": 13.6, "1e21 per cm³": 5.41}, "defects_per_cm3_that_lower_it_by": {"a tenth": 8.4e+17, "half": 1.6e+19}, "with_1e20_defects_per_cm3": {"fall_at_300_K_percent": 74, "added_thermal_resistivity_at_300_K_m_K_per_kW": 54, "conductivity_at_300_K_with_part_of_the_scattering_W_per_m_K": {"the change of the bonds alone, as if the guest had no mass": 18.9}, "other_conductivities_W_per_m_K": {"at 200 K": {"pure": 97.6, "with_defects": 18.5}, "at 400 K": {"pure": 34.2, "with_defects": 11.0}, "at 600 K": {"pure": 18.5, "with_defects": 7.94}, "with boundaries that limit free paths to 20 nm, at 300 K": {"pure": 4.65, "with_defects": 2.88}, "with boundaries that limit free paths to 100 nm, at 300 K": {"pure": 12.4, "with_defects": 5.02}, "with boundaries that limit free paths to 1000 nm, at 300 K": {"pure": 30.6, "with_defects": 7.61}}, "below_which_half_of_the_heat_is_carried_by_relaxation_times_at_300_K": {"frequency_THz": {"pure": 1.4}, "free_path_nm": {"pure": 630}}, "mean_scattering_rates_of_phonons_at_300_K_per_ns": {"0.5 THz": {"by_the_defects": 0.43, "by_their_bonds_alone": 0.067, "in_the_pure_crystal": 1.5}, "1 THz": {"by_the_defects": 99, "by_their_bonds_alone": 3.8, "in_the_pure_crystal": 4.5}, "1.5 THz": {"by_the_defects": 85, "by_their_bonds_alone": 90, "in_the_pure_crystal": 9.6}, "2 THz": {"by_the_defects": 82, "by_their_bonds_alone": 68, "in_the_pure_crystal": 27}}}, "lowest_resonance": {"frequency_THz": 0.78}, "the_guest's_neighbours": [{"to": "3 P", "distance_Å": 2.5, "stretching_constant_eV_per_Å2": 3.3}, {"to": "3 In", "distance_Å": 2.77, "stretching_constant_eV_per_Å2": 3.7}, {"to": "1 P", "distance_Å": 3.39, "stretching_constant_eV_per_Å2": 0.1}], "principal_stiffnesses_against_moving_that_atom_alone_eV_per_Å2": {"Au": [1.3, 5.8, 5.8]}}}, "agreement": "At 300 K, 1e20 of these defects per cm³ lower the mean conductivity by 75% in r²SCAN, 77% in HSE06 and 74% in PBEsol. So the methods agree closely on the added resistivity, whose largest value is 1.15 times the smallest. The lowest resonance is at 1.0 THz in r²SCAN, 0.88 THz in HSE06 and 0.78 THz in PBEsol.", "structure": {"host": {"cell_in_Å": {"r²SCAN": {"a": 5.947}, "HSE06": {"a": 5.922}, "PBEsol": {"a": 5.932}}, "sites_in_r²SCAN": [["In", "4a", 0.0, 0.0, 0.0], ["P", "4c", 0.25, 0.25, 0.25]], "starting_structure": "a measured one from the Crystallography Open Database"}, "the_guest's_place_in_r²SCAN_as_fractions_of_the_cell": [0.591, 0.909, 0.909], "nearby_atoms_in_r²SCAN_in_Å_from_the_guest_with_x_along_a_and_y_in_the_plane_of_a_and_b": [["Au", 0.0, 0.0, 0.0], ["P", 0.97, -0.97, 2.1], ["P", -2.1, -0.97, -0.97], ["P", 0.97, 2.1, -0.97], ["In", -0.59, -2.63, 0.59], ["In", 2.63, 0.59, 0.59], ["In", -0.59, 0.59, -2.63], ["P", -2.02, 2.02, 2.02], ["In", -3.56, 0.55, 0.55], ["In", -0.55, 3.56, 0.55], ["In", -0.55, 0.55, 3.56], ["P", 0.95, -3.96, -0.95], ["In", 2.41, -2.41, -2.41], ["P", 3.95, -0.95, -0.95], ["P", 0.95, -0.95, -3.96]]}, "notes": {"on all the methods": ["These values are for this defect alone, spread at random, with no clusters or precipitates. The higher concentrations may be far more than the crystal can dissolve.", "A charged defect comes with free carriers or with other defects that balance its charge, and their own scattering is left out, as is any heat that carriers conduct. For a shallow dopant, the free carriers can scatter more than the dopant does.", "The charge's pull on the ions is included only within the supercell. In 16 tests in r²SCAN, carrying it on to 11 Å by Coulomb's law typically raised the added resistivity by about 10% (from −4 to +21%), so it's probably a little low here, unless other charges screen that pull. The rates at the lowest frequencies typically rose by half, and at most nearly threefold, while some others fell. In 56 more tests it moved the lowest resonance by over 10% in about a tenth, and at most by a factor of two.", "Spin–orbit coupling is left out.", "In r²SCAN, the added resistivity at 1e20 per cm³ changes by 2.7% without the finest mesh of wavevectors, by relaxation times, and by 1.9% if the second neighbours' own force constants come from the strain alone.", "The pure crystal's own force constants and scattering rates were calculated once beforehand, in 161 core-hours, which the runs below leave out.", "VASP prints its BRMIX warning once in a charged cell's first, rough run, since that starts from neutral atoms' density. That one is harmless."], "on HSE06": ["The guest is held so loosely that it would move by 0.20 Å (root mean square) along its softest direction at 300 K, against 0.10 Å in the pure crystal. Harmonic force constants describe that poorly, so these values are rough."], "on PBEsol": ["The guest is held so loosely that it would move by 0.22 Å (root mean square) along its softest direction at 300 K, against 0.11 Å in the pure crystal. Harmonic force constants describe that poorly, so these values are rough."]}, "run_times": ["r²SCAN relaxation in VASP, 2 runs (65 to 217 atoms): 693 to 1,038 s each on 32 vCPUs (AMD EPYC, Intel Xeon).", "r²SCAN relaxation in VASP (65 atoms): 71 s on 16 vCPUs (Intel Xeon).", "r²SCAN force constants in VASP (65 atoms): 1,352 s on 16 vCPUs (Intel Xeon).", "the change in the force constants, and the supercell's stability, 4 runs: 1 to 2 s each on 4 vCPUs (AMD EPYC, Intel Xeon).", "r²SCAN force constants in VASP, 3 runs (217 atoms): 1,188 to 1,648 s each on 32 vCPUs (AMD EPYC).", "the T-matrix, and the Boltzmann equation in phono3py, 3 runs: 243 to 331 s each on 16 vCPUs (AMD EPYC, Intel Xeon).", "the scattering's phase shifts, for any resonances, 3 runs: 49 to 67 s each on 16 vCPUs (AMD EPYC, Intel Xeon).", "HSE06 relaxation in VASP (65 atoms): 1,124 s on 16 vCPUs (AMD EPYC).", "HSE06 force constants in VASP (65 atoms): 2,192 s on 16 vCPUs (Intel Xeon).", "PBEsol relaxation in VASP (65 atoms): 135 s on 16 vCPUs (Intel Xeon).", "PBEsol force constants in VASP (65 atoms): 229 s on 16 vCPUs (AMD EPYC)."]}